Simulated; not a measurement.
{"formula": "ScPd2In7", "space_group": "I4/mmm", "property": "optical response and colour of a metal", "method": {"name": "r²SCAN", "program": "dft", "known_error": "In our tests on 21 metals, its reflectance near 633 nm missed the measured one by 4 percentage points in the median, but by 19 to 28 in copper, TiN and AuAl₂, and in an earlier test by 38 in VN."}, "notes": ["The spectrum is that of independent particles, without local fields or spin–orbit coupling. The free electrons' damping isn't calculated, but taken as 0.1 eV. The transitions between bands are smeared by 0.1 eV, and their lifetimes, which would smooth peaks and dips, are left out.", "A reflectance is a flat surface's at normal incidence, and the colour is that of its mirror reflection in daylight. They and ε are means over polarisations. The film is free-standing and has that mean ε, and the sunlight is AM1.5G. The sphere is far smaller than the wavelength, and a value for a range is a mean over photon energy.", "The lowest plasmon is taken as the first energy at which ε₁ rises through zero with an ε₂ under 2, or under 5 if that zero is sharp. The strongest peak of energy loss can lie far higher. Over 8 eV ε₁ often grazes zero, so the plasmon can be many eV wide, and another zero could have counted. Its energy hasn't been tested against measurement."], "values": {"unscreened_plasma_energy_of_free_electrons_eV": 5.12, "least_unscreened_plasma_energy_over_polarisations_eV": 4.09, "polarisation_of_plasmon_and_onset": "across c", "lowest_plasmon_eV": 12.01, "interband_onset_eV": null, "reflectance_percent": {"450 nm": 64, "550 nm": 65, "633 nm": 67, "650 nm": 67}, "permittivity_at_633_nm": {"ε1": -11, "ε2": 28}, "interband_ε2": {"0.5 eV": 68, "0.75 eV": 43, "1 eV": 36, "1.25 eV": 31, "1.5 eV": 33, "2 eV": 27, "3 eV": 14, "5 eV": 5.3}, "plasmonic_quality_−ε1/ε2_at_633_nm": 0.37, "colour_CIELAB": {"L*": 84, "a*": 0, "b*": 0, "C*": 1}, "sunlight_absorbed_by_an_opaque_piece_percent": 33, "daylight_through_a_10_nm_film_percent": 16, "width_of_hyperbolic_range_eV": 0.0, "absorption_of_a_small_sphere_in_water_um2_per_um3": {"400 to 700 nm": 12, "700 to 1350 nm": 4.1}, "mean_interband_ε2_from_800_to_2500_nm": 40}, "structure": {"cell": {"a": 4.543, "c": 21.395}, "sites": [["Sc", "2a", 0, 0, 0], ["Pd", "4e", 0, 0, 0.1723], ["In", "2b", 0, 0, 0.5], ["In", "4d", 0, 0.5, 0.25], ["In", "8g", 0, 0.5, 0.1027]], "relaxed_in": "r²SCAN", "starting_structure": "a guess, made by putting other elements into another crystal's structure, and relaxing or resizing it with learned potentials"}, "ground_state": {"method": "r²SCAN", "program": "dft", "energy_above_hull_meV_per_atom": 0, "magnetic_order": "none"}, "notes_on_the_results": {"notes": ["The free electrons' plasma energy is 5.12 eV (5.6 across c and 4.1 along c). The plasmon is given for light polarised across c, where the crystal conducts best. With the transitions between bands, the lowest plasmon lies at 12.01 eV, where that polarisation's ε₁ rises through zero and ε₂, with the free electrons' part, is 0.63.", "For light polarised across c, the ε₂ of the transitions between bands is already over 1 at 0.3 eV, the lowest energy that is looked at, so no onset is given. A clear window, in which it stays under 1 just above the plasmon, is looked for only where the plasmon lies under 5 eV.", "The absorption of a small sphere of it in water has no strong, clear peak between 0.5 and 5 eV, but rises to 99 μm² per μm³ by 5 eV. The sphere's plasmon needs ε₁ near −3.5 and a small ε₂.", "From 0.97 eV to 1.48 eV, ε₁ is negative for one polarisation and positive for another. But to count as hyperbolic it has to be larger in size than ε₂ in both, and no such range is 0.05 eV wide. Within that stretch it comes nearest at 1.16 eV, where ε is −15 + 31i across c and 6.2 + 42i along c."]}, "run_times": {"this_property": ["r²SCAN single point with independent-particle optics (10 atoms, 256 k-points, 128-point k-mesh for the optics, 149 bands, k·p interpolation between the k-points): 2.3 min on 4 vCPUs (AMD EPYC)."]}}